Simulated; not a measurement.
{"material": "amorphous Zr₅₅Ta₃₁Nb₇Ti₇ oxide", "nominal_atomic_percent": {"Nb": 2.19, "O": 68.65, "Ta": 9.72, "Ti": 2.19, "Zr": 17.24}, "how_its_cells_were_made": "The learned potential PET-MAD-S 1.6 cooled 6 melts of about 100 atoms (starting temperature 3700 to 4400 K) at 81 to 98 K/ps, with its pressure corrected to DFT's, to 45% of their starting temperature, and then to 300 K in a few ps. VASP, in r²SCAN+rVV10 without spin, then relaxed each glass's atoms and volume at 0 K. Springs kept the hot anions from pairing. So fast a quench leaves more disorder than a real glass has, and the composition may really crystallise or unmix.", "cell": "Number 6 of 6. One cell's values scatter about the glass's.", "atoms_in_the_cell": {"Nb": 2, "O": 70, "Ta": 10, "Ti": 2, "Zr": 18}, "structure": {"method": "A learned potential's quench, last relaxed in r²SCAN+rVV10 by our DFT code.", "cubic_cell_side_angstrom": 10.785, "positions_angstrom": {"Nb": [[10.47, 5.98, 3.85], [9.96, 9.76, 2.5]], "O": [[9.68, 3.68, 0.12], [1.15, 2.99, 6.64], [3.56, 1.7, 5.87], [10.07, 3.75, 7.99], [2.21, 10.23, 9.84], [6.09, 0.46, 1.33], [6.53, 7.48, 2.48], [10.22, 10.75, 0.73], [2.11, 4.92, 2.15], [1.06, 10.15, 2.75], [9.28, 8.76, 9.02], [8.26, 1.16, 10.61], [9.39, 1.76, 5.82], [4.21, 4.62, 10.41], [1.41, 4.45, 10.29], [7.96, 9.82, 1.98], [1.42, 7.13, 3.56], [0.68, 8.49, 8.04], [5.28, 6.9, 7.87], [4.06, 7.71, 3.74], [8.61, 6.0, 3.56], [10.65, 6.19, 8.33], [5.48, 1.65, 9.83], [5.81, 5.96, 5.39], [6.16, 1.3, 6.79], [9.86, 8.16, 3.37], [3.36, 2.72, 3.29], [3.37, 0.01, 3.85], [5.78, 9.75, 3.44], [4.79, 9.8, 10.17], [7.08, 9.89, 8.21], [9.13, 6.3, 10.34], [5.34, 9.15, 6.04], [10.44, 6.04, 1.74], [7.91, 2.11, 2.3], [2.46, 5.13, 7.74], [7.04, 8.42, 0.08], [5.69, 3.38, 1.59], [4.55, 7.39, 0.4], [0.92, 0.4, 7.26], [7.4, 4.07, 7.3], [9.3, 0.49, 3.5], [8.29, 6.29, 7.61], [3.14, 6.66, 5.87], [10.58, 6.77, 5.7], [1.44, 4.79, 4.83], [8.68, 1.35, 8.1], [0.77, 2.33, 1.37], [5.74, 1.53, 3.83], [3.24, 8.23, 8.65], [9.31, 9.79, 6.45], [7.28, 10.77, 4.99], [3.97, 4.26, 5.16], [1.11, 1.87, 4.11], [4.74, 5.3, 2.89], [3.34, 1.26, 0.76], [7.84, 7.59, 5.52], [7.2, 5.48, 0.82], [7.32, 3.7, 4.46], [10.38, 3.99, 3.02], [3.89, 10.52, 7.76], [1.6, 7.5, 0.15], [0.18, 1.66, 9.34], [2.24, 9.25, 5.78], [9.67, 8.45, 0.79], [2.91, 2.19, 9.01], [4.63, 4.01, 7.87], [7.21, 3.45, 9.84], [3.41, 9.32, 1.61], [9.69, 4.51, 5.35]], "Ta": [[4.38, 5.69, 6.77], [10.51, 1.87, 7.41], [10.12, 1.8, 0.14], [2.93, 4.02, 9.24], [7.91, 0.18, 6.82], [3.05, 8.58, 10.61], [2.06, 9.68, 7.57], [6.65, 2.12, 0.55], [0.59, 4.4, 1.29], [2.37, 2.86, 5.06]], "Ti": [[7.28, 0.39, 3.12], [3.67, 0.71, 9.91]], "Zr": [[9.48, 7.91, 7.03], [10.68, 7.52, 9.87], [0.51, 5.05, 6.81], [5.4, 3.49, 3.67], [2.31, 1.14, 2.5], [2.47, 8.95, 3.77], [5.3, 5.59, 1.01], [5.59, 9.12, 1.44], [4.94, 0.29, 5.25], [8.67, 4.8, 9.09], [5.19, 8.95, 8.15], [9.14, 2.74, 4.03], [3.03, 5.87, 3.88], [8.38, 6.9, 1.52], [6.17, 2.78, 8.15], [7.81, 5.43, 5.75], [8.38, 9.78, 10.45], [6.12, 7.96, 4.51]]}}, "density": {"method": "The volume that VASP's r²SCAN+rVV10 gave after the learned potential's quench.", "known_error": "It was 4% from the measured density (root mean square) in 45 oxide glasses and dense films.", "g_per_cm3": 6.42}, "thermal_conductivity": {"method": "Calculated by the harmonic theory of Allen and Feldman, in r²SCAN+rVV10 without spin, by our plane-wave PAW DFT code. That relaxed the cell's atoms again at its volume, to 0.003 eV/Å, and found its force constants by perturbation theory, at 500 eV and Γ. They were interpolated to 4×4×4 wavevectors, with the long-ranged forces of the Born charges. A mode's diffusivity sums its couplings to the others by the heat flux, and we gave that sum's delta function a Gaussian's standard deviation of 1.1 meV, which is four spacings of the lower half of the modes. The modes have Bose–Einstein statistics, and the structure is frozen at every temperature. Anharmonicity, the long free paths of sound waves, any electrons' heat and a film's interfaces are left out.", "known_error": "It usually reads low, and it failed its check on films. For about 55 bulk oxide glasses at room temperature, it gave a median 0.8 of the measured value, and 0.65 to 1.1 for eight in ten. About a quarter of those were measured as diffusivities, which we multiplied by our own heat capacities. For 19 oxide and nitride films the median was 0.8 too, but that range was 0.5 to 1.6, and it predicted the changes between one laboratory's films no better than assuming none. In–Zn and In–Ga–Zn oxides read 0.45 to 0.75, and no oxide of Hf or Zr could be checked. Other temperatures are nearly unchecked, and the cold values can be much lower still, as Si₃N₄'s was at 100 K.", "at_300_k_w_per_m_k": 0.952, "along_x_y_and_z_at_300_k_w_per_m_k": [0.914, 0.992, 0.95], "by_temperature_w_per_m_k": {"100 K": 0.455, "150 K": 0.643, "200 K": 0.781, "250 K": 0.88, "300 K": 0.952, "400 K": 1.04, "500 K": 1.09, "600 K": 1.12}}, "dielectric_response": {"method": "Perturbation theory in r²SCAN+rVV10 by our DFT code, on a shifted 2×2×2 mesh, with the ions' part from the harmonic modes at Γ. One soft mode can dominate that part in a cell.", "known_error": "These weren't themselves checked against measurements. In 356 oxide cells both constants were a median 2% above those of a method in VASP, whose static constant erred by about 25% against measured oxides. That one was 1.6 to 1.8 times too high for five of nine films with much La or Zr, and only 0.4 to 0.6 of the four highest measured constants, those of Nb₂O₅, SrTa₂O₆, LaLuO₃ and a bismuth borate.", "electronic_dielectric_constant": 4.86, "static_dielectric_constant": 27.1, "mean_born_charges_e": {"Nb": 6.08, "O": -2.58, "Ta": 6.11, "Ti": 4.88, "Zr": 5.42}}, "run_times": ["r²SCAN+rVV10 relaxation, perturbation theory with a field and Allen–Feldman sums in our DFT code (102 atoms): 585 s on 16 vCPUs (AMD EPYC)."]}